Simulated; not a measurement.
{"formula": "HfNbSn", "space_group": "I4/mmm", "property": "orbital make-up of the electronic states", "method": {"name": "r²SCAN, with Löwdin's projections of the states", "program": "our DFT code", "known_error": "In our tests on 61 crystals, our DFT code and VASP agreed within 0.05 eV on a centre and 1 point on a share nine times in ten, but another choice of orbitals often changes a share by 10 to 60% of itself, and typically moves a centre by 0.1 eV, or by 0.3 for an early metal's d and 0.7 for a metal's p."}, "notes": ["Our DFT code projects the states on free atoms' orbitals, made orthogonal by Löwdin's method, and our own script averages over energy, so counts and shares are approximate.", "A shell's centre is the mean energy of the middle 80% of its filled states, over all its element's atoms, and its marks are the means around their 10% and 90% points. Its count includes its share of the bonds, so a formally empty shell has one too.", "Energies are from the Fermi level, and states are counted down to −17 eV. A shell may have gaps between its marks, so its centre is a mean and needn't be a level. Weight in a distant band can pull a mark far out, and the centre too.", "Densities of states are of both spins, and are converged to about 5%, except beside narrow peaks and in dips. Those at the Fermi level are averaged over about 0.1 eV, so beside a steep edge they take in its tail.", "The rest of the states lies in shells that aren't named, such as most elements' outer s, or in no orbital, as between the atoms. Most metals' empty p shells aren't projected on, so their neighbours' counts and shares take in part of that weight.", "These states are calculated without spin–orbit coupling, which would split Hf 5d and Sn 5p."], "values": {"filled_shells": {"Hf 5d": {"electrons_per_atom": 3.1, "centre_eV": -1.87, "lower_mark_eV": -5.6, "upper_mark_eV": -0.4}, "Nb 4d": {"electrons_per_atom": 4.3, "centre_eV": -1.83, "lower_mark_eV": -4.4, "upper_mark_eV": -0.4}, "Sn 5s": {"electrons_per_atom": 1.2, "centre_eV": -8.25, "lower_mark_eV": -9.3, "upper_mark_eV": -5.6}, "Sn 5p": {"electrons_per_atom": 3.0, "centre_eV": -2.99, "lower_mark_eV": -4.9, "upper_mark_eV": -1.4}}, "states_at_the_fermi_level_per_eV_per_atom": 0.42, "mean_states_per_eV_per_atom_in_ranges_from_the_fermi_level": {"−1.5 to 0 eV": 0.84, "−0.3 to 0 eV": 0.63, "0 to 0.3 eV": 0.34, "0 to 1.5 eV": 0.48}, "shares_at_the_fermi_level_percent": {"Nb 4d": 44, "Hf 5d": 43, "Sn 5p": 9, "the rest": 4}, "states_at_the_fermi_level_per_eV_per_atom_of_its_element": {"Hf 5d": 0.53, "Nb 4d": 0.55, "Sn 5s": 0.004, "Sn 5p": 0.11}}, "structure": {"cell": {"a": 4.05, "c": 15.275}, "sites": [["Hf", "4e", 0, 0, 0.1697], ["Nb", "4c", 0, 0.5, 0], ["Sn", "4e", 0, 0, 0.3609]], "relaxed_in": "r²SCAN", "starting_structure": "a calculated one from the Alexandria database"}, "ground_state": {"method": "r²SCAN", "program": "our DFT code", "energy_above_hull_meV_per_atom": 0, "magnetic_order": "none"}, "notes_on_the_results": {"notes": ["Within 1.5 eV of the Fermi level the density of states, per eV and atom and averaged over about 0.1 eV, is highest (1.04) at −0.45 eV. It stays above half of that from −2.73 to −0.08 eV, which reaches beyond those 1.5 eV. Within 1.5 eV of the Fermi level it is lowest (0.27) at +0.30 eV."]}, "run_times": {"this_property": ["Our DFT code, r²SCAN single point with density of states (6 atoms, 9×9×9 k-mesh, 17×17×17 k-mesh for the density of states): 17 s on 16 vCPUs (AMD EPYC)."]}}